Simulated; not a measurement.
{"material": "amorphous Zn₅₇Ga₃₂Hf₁₁ oxide", "family": "amorphous oxide semiconductors", "design": {"base": "Zn", "second": "Ga", "second_percent": 32, "third": "Hf", "third_percent": 11, "fourth": null, "fourth_percent": 0}, "nominal_atomic_percent": {"Ga": 14.1, "Hf": 4.85, "O": 55.95, "Zn": 25.11}, "method": "One cell of this glass, which learned potentials quenched from the melt and DFT then relaxed. One cell's values scatter about the glass's. Springs kept the hot anions from pairing. So fast a quench leaves more disorder than a real glass has, and the composition may really crystallise or unmix. VASP then calculated the cells in r²SCAN+rVV10 at one k-point, without spin. A cell counts as relaxed if no force is over 0.15 eV/Å. A learned potential proposes how the ions follow a strain or a field, and directions in which it slides are pinned. That can leave one cell's modulus a fifth too high. The moduli are Voigt's averages, an upper bound. Neighbours are counted within 1.32 times the cation's usual distance to its three nearest anions, and their means are over the cations. The mean bond length averages each kind of bond's median. The formation energy is from the elements' crystals and molecules, whose runs had their own cutoff and k-meshes, with no correction. The electrons' responses are plain r²SCAN's. ε∞ is from our DFT code, by perturbation theory on a 3×3×3 mesh, with the cells as VASP had relaxed them. The ions' part of κ is VASP's, with Born charges from a finite field at one k-point. The spectrum is VASP's, of independent electrons on a 3×3×3 mesh, with the empty bands raised by HSE06's shift. Tauc's line is fitted where α is 30,000 to 200,000 per cm, and no gap is given where it ends well below the cells' lowest transitions. The index is at 633 nm, from our DFT code's ε∞, with that spectrum's dispersion.", "check_against_measurements": {"summary": "Against measurements on dense films and bulk glasses of oxides and oxynitrides, this method's mean error, and its root-mean-square error in a change, were: density 1% low and 5% (45 cases); Young's modulus 18% low and 21% (29 cases); index 1% high and 3% (34 cases); dielectric constant κ 3% low and 37% (76 cases); Tauc gap 13% low and 23% (31 cases, and 1 with no value). Over amorphous materials of all sorts, they were 1% high and 2% for 50 bond lengths, and 1% high and 13% for 53 coordination numbers. No formation energy or thermal conductivity was compared. Those cases had ε∞ from VASP's finite field at one k-point, so the index and κ with our DFT code's ε∞ haven't been compared with measurements.", "properties": {"density": {"bar": "met", "least_change_taken_as_resolved": "12%"}, "Young's modulus": {"bar": "missed, with an error in a change of 21% (23% among films), against a bar of 11% and 64% for predicting no change", "least_change_taken_as_resolved": "26%"}, "refractive index": {"bar": "missed, with an error in a change of 4.1% among films, against a bar of 3.5% and 19% for predicting no change", "least_change_taken_as_resolved": "7%"}, "dielectric constant κ": {"bar": "missed, with an error in a change of 37% (45% among films), against a bar of 15% and 90% for predicting no change", "least_change_taken_as_resolved": "57%"}, "mean bond length": {"bar": "missed, with an error in a change of 2.7% among films, against a bar of 2% and 22% for predicting no change", "least_change_taken_as_resolved": "4%"}, "mean coordination number": {"bar": "missed, with an error in a change of 13% (15% among films), against a bar of 10% and 69% for predicting no change", "least_change_taken_as_resolved": "17%"}}}, "atoms_in_the_cell": {"Ga": 14, "Hf": 5, "O": 56, "Zn": 25}, "density_g_per_cm3": 6.159, "youngs_modulus_gpa": 99.241, "mean_coordination": 4.614, "mean_bond_length_angstrom": 1.989, "formation_energy_ev_per_atom": -2.028, "static_dielectric_constant": 15.071, "refractive_index": 2.029, "bulk_modulus_gpa": 91.505, "shear_modulus_gpa": 37.613, "electronic_dielectric_constant": 3.978, "hse06_gap_between_levels_at_gamma_ev": 3.318, "failures": [], "structure_from_the_learned_potential": {"cubic_cell_side_angstrom": 10.634, "positions_angstrom": {"Ga": [[0.718, 0.059, 6.227], [3.403, 0.226, 7.901], [8.429, 7.805, 9.429], [9.408, 10.187, 0.435], [0.806, 8.33, 8.79], [4.25, 2.608, 9.734], [2.76, 2.875, 1.959], [1.042, 4.889, 0.21], [7.337, 9.264, 6.493], [4.087, 7.994, 6.706], [3.874, 8.6, 10.031], [3.017, 1.627, 4.993], [0.816, 0.041, 2.824], [8.894, 5.573, 1.463]], "Hf": [[4.606, 4.745, 4.108], [6.612, 10.11, 1.527], [7.118, 4.477, 9.568], [9.915, 5.022, 7.986], [8.712, 0.598, 4.577]], "O": [[6.544, 2.897, 7.055], [4.628, 7.069, 10.624], [8.139, 10.555, 2.717], [8.559, 5.938, 9.326], [0.97, 9.122, 7.144], [1.988, 10.199, 1.468], [10.412, 4.347, 3.906], [1.951, 7.051, 2.553], [6.544, 3.664, 3.562], [1.446, 1.775, 5.965], [2.729, 5.045, 4.658], [3.989, 9.121, 8.215], [0.449, 6.907, 5.226], [8.616, 3.31, 8.688], [4.886, 9.918, 0.207], [6.766, 0.619, 5.016], [8.615, 9.071, 5.087], [4.421, 2.796, 5.03], [0.45, 3.874, 9.421], [10.296, 1.374, 3.407], [9.906, 8.925, 9.722], [1.218, 3.825, 1.769], [10.433, 1.076, 0.276], [9.587, 0.437, 6.502], [2.787, 5.255, 0.019], [0.735, 4.209, 6.807], [3.097, 1.94, 0.383], [8.991, 3.729, 1.102], [3.548, 3.663, 8.367], [2.02, 8.4, 10.142], [8.606, 5.354, 6.369], [3.547, 8.241, 4.989], [10.498, 6.222, 0.729], [0.985, 9.88, 4.5], [6.414, 8.499, 2.723], [4.789, 1.163, 8.72], [8.767, 2.538, 5.378], [3.865, 0.407, 6.137], [5.888, 5.471, 8.435], [10.197, 9.273, 1.921], [5.392, 0.847, 2.323], [1.861, 0.955, 8.547], [7.069, 5.415, 0.822], [5.752, 5.257, 5.693], [5.829, 3.194, 10.472], [3.29, 6.496, 7.403], [7.742, 0.371, 0.03], [4.186, 3.919, 2.246], [7.461, 8.352, 0.252], [5.928, 8.07, 6.139], [8.233, 7.972, 7.564], [7.05, 0.055, 7.608], [8.688, 6.566, 3.005], [0.289, 6.69, 8.15], [4.924, 6.352, 2.901], [2.531, 1.495, 3.211]], "Zn": [[9.456, 5.865, 4.632], [5.658, 1.22, 6.576], [3.838, 5.755, 9.115], [0.881, 7.976, 1.195], [6.895, 6.405, 6.889], [5.843, 1.867, 3.855], [4.973, 4.056, 7.078], [8.269, 1.821, 7.293], [6.149, 3.804, 1.693], [1.323, 5.359, 3.331], [9.997, 8.11, 6.322], [3.496, 6.259, 1.529], [0.034, 3.059, 5.324], [1.721, 2.918, 7.974], [8.562, 8.497, 3.105], [3.721, 0.289, 1.655], [7.371, 3.897, 5.421], [9.662, 2.641, 10.221], [5.194, 7.947, 4.076], [1.779, 8.08, 4.279], [1.604, 0.654, 10.448], [6.309, 0.131, 9.376], [10.112, 3.013, 2.471], [1.841, 5.822, 6.266], [6.185, 7.108, 1.262]]}}, "structure_relaxed_by_dft": {"cubic_cell_side_angstrom": 10.585, "positions_angstrom": {"Ga": [[0.778, 0.032, 6.191], [3.365, 0.179, 7.813], [8.38, 7.723, 9.36], [9.336, 10.126, 0.403], [0.82, 8.292, 8.736], [4.211, 2.599, 9.665], [2.776, 2.885, 1.932], [1.056, 4.865, 0.199], [7.263, 9.338, 6.443], [4.052, 7.937, 6.65], [3.853, 8.61, 10.007], [3.058, 1.64, 4.981], [0.766, 0.03, 2.798], [8.785, 5.517, 1.351]], "Hf": [[4.654, 4.71, 4.019], [6.583, 10.077, 1.544], [6.984, 4.337, 9.231], [9.886, 4.97, 7.939], [8.683, 0.595, 4.593]], "O": [[6.451, 3.156, 7.353], [4.594, 7.088, 0.034], [8.058, 0.034, 2.75], [8.449, 5.84, 9.195], [1.062, 9.035, 7.08], [1.974, 10.123, 1.484], [10.354, 4.301, 3.916], [1.885, 7.004, 2.52], [6.583, 3.617, 3.558], [1.474, 1.764, 5.954], [2.758, 4.952, 4.579], [3.976, 9.042, 8.176], [0.421, 6.858, 5.189], [8.676, 3.224, 8.605], [4.871, 9.94, 0.206], [6.731, 0.61, 5.154], [8.577, 9.045, 5.043], [4.487, 2.804, 5.146], [0.472, 3.827, 9.382], [10.268, 1.39, 3.475], [9.858, 8.876, 9.651], [1.209, 3.811, 1.77], [10.405, 1.05, 0.34], [9.594, 0.368, 6.499], [2.815, 5.212, 0.057], [0.741, 4.18, 6.751], [3.073, 1.911, 0.368], [8.89, 3.646, 1.143], [3.483, 3.669, 8.328], [2.004, 8.364, 10.114], [8.571, 5.355, 6.334], [3.512, 8.161, 4.93], [10.408, 6.18, 0.646], [0.964, 9.816, 4.463], [6.445, 8.451, 2.715], [4.734, 1.159, 8.614], [8.685, 2.506, 5.47], [3.88, 0.368, 6.072], [5.78, 5.623, 8.367], [10.092, 9.224, 1.927], [5.348, 0.807, 2.401], [1.824, 0.9, 8.497], [7.001, 5.336, 0.686], [5.773, 5.297, 5.603], [5.835, 3.118, 10.363], [3.287, 6.396, 7.316], [7.697, 0.408, 0.055], [4.291, 3.798, 2.226], [7.45, 8.329, 0.248], [5.885, 8.11, 6.078], [8.176, 7.994, 7.503], [7.075, 0.14, 7.661], [8.616, 6.49, 2.926], [0.27, 6.658, 8.118], [4.912, 6.341, 2.859], [2.544, 1.519, 3.206]], "Zn": [[9.379, 5.829, 4.568], [5.648, 1.421, 6.686], [3.826, 5.778, 9.105], [0.808, 7.918, 1.169], [6.877, 6.469, 6.83], [5.869, 1.836, 3.897], [4.789, 4.253, 6.985], [8.347, 1.723, 7.356], [6.27, 3.726, 1.631], [1.305, 5.301, 3.309], [9.935, 8.066, 6.303], [3.462, 6.317, 1.528], [0.033, 3.002, 5.31], [1.699, 2.878, 7.941], [8.526, 8.426, 3.098], [3.678, 0.295, 1.737], [7.342, 3.914, 5.485], [9.614, 2.615, 10.221], [5.201, 7.929, 4.059], [1.743, 8.025, 4.24], [1.607, 0.607, 10.397], [6.237, 0.149, 9.377], [10.042, 2.992, 2.488], [1.832, 5.76, 6.175], [6.19, 7.029, 1.242]]}}, "run_times": ["r²SCAN response to a field in our DFT code, 4 runs (100 atoms): 32 to 36 s each on one H100."]}